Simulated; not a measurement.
{"molecule": "PH2(NMe2)", "what": "The cross section and rate for the ionisation of (dimethylamino)phosphine by electrons, with its polarisability, in the gas", "formula": "C2H8NP", "ligands": {"NMe2": "dimethylamido"}, "about": "Each species is calculated as one molecule in vacuum, in its lowest form found. Molecules are chosen to fill series, and some have never been made.", "series": ["The ions of MH2(NMe2), in the gas", "The ions of PH2X, in the gas", "The ions of PHₙ(NMe2), in the gas", "The ions of PH₃₋ₙ(NMe2)ₙ, in the gas"], "method": {"structure": "The lowest form found of the neutral, a singlet, from starts that the learned potential OrbMol-v2 proposed. It was relaxed in ωB97X-D3(BJ), in PySCF.", "cross_section": "The binary-encounter-Bethe (BEB) model of Kim and Rudd (Phys. Rev. A 50, 3954), a formula with no fitted constant, on the binding and kinetic energies of Hartree–Fock orbitals from PySCF 2.15.1. Those are in def2-TZVP. The level with the largest share (55%) of the orbital that ωB97X-D3(BJ)'s ion lacks is moved to ωB97M-V's vertical ionisation energy, as is any that lies above that, and the others keep Hartree–Fock's energies, which are often too deep. The rates depend strongly on those levels, so they're rougher than the peak. It's the total over all the ions that a collision gives, but leaves out excitation followed by autoionisation. Orbitals of like energies are listed together. Atoms beyond Ne have that basis uncontracted, and SBKJC core potentials, after Huo and Kim (Chem. Phys. Lett. 319, 576). Ionisation from those cores is left out.", "on_G₀W₀'s_levels": "The same sum, on ωB97X-D3(BJ)'s orbitals in that basis, with their binding energies from PySCF's G₀W₀ (density-fitted, by analytic continuation), and with no level moved. Each estimates a band of the photoelectron spectrum, without spin–orbit coupling, though beyond about 20 eV a real band often breaks up into satellites. Levels that DFT puts deeper than 40 eV only keep DFT's energies, and are marked so. A level's make-up is Löwdin's, in the free atoms' orbitals.", "dipole_and_polarisability": "ωB97M-V without its VV10 term, in PySCF, with all electrons in x2c-TZVPPall and diffuse functions. The polarisability is the electronic part alone, from the dipole in small static fields."}, "checks_against_measurements": ["On 13 measured peak cross sections of main-group molecules (etchants, CO2 and halides of Si, Ga, Ge and Sn), BEB on Hartree–Fock's levels is off by a mean of 1.54 Å² (20.6%), and it misses the limits that were set beforehand (20% in values, 50% in their differences, and 85% of those with the right sign). Its mean signed error is -9.8%, and its largest is 3.71 Å². Its differences between related molecules are 38% off, and 10 of the 11 that are clearly not zero have the right sign. On those 13, BEB on G₀W₀'s levels is off by 22.7%, and misses the limits too. On 7 more (alcohols, oxides of nitrogen and C2H2), which are too few to judge, the two are off by 12.5% and 20.6%, or 16.1% and 19.5% with a rough value for SiMe4.", "The rates, and the cross sections away from the peak, aren't checked.", "On 240 measured photoelectron bands up to 20 eV, of 50 small closed-shell molecules with no metal (matched in order), G₀W₀ is off by a mean of 0.24 eV (1.6%) and at most 1.0 eV, which passes the limit of 3% that was set beforehand. On 58 measured first bands of closed shells, many with heavy atoms, G₀W₀ is off by a mean of 0.15 eV (1.3%) and at most 0.5 eV, which passes the limit of 3% that was set beforehand. Radicals' aren't checked.", "On 16 measured polarisabilities (of hydrides, halides, three metallocenes and OsO4), ωB97M-V is off by a mean of 0.31 Å³ (3.6%), which passes the limit of 6% that was set beforehand, as do its trends. It had no case like this one, so this counts as unchecked."], "vertical_ionisation_energy_eV": {"ωB97M-V": 8.73, "PBE0-D3(BJ)": 8.58, "r²SCAN-D4": 8.48, "B2GP-PLYP-D3(BJ)": 8.73, "CCSD(T)": 8.81}, "Hartree–Fock_orbitals_[binding_eV,kinetic_eV,electrons]": [[9.7, 27.2, 2, "moved to the ionisation energy"], [10.1, 31.7, 2], [13.7, 26.5, 2], [14.2, 29.5, 4], [15.0, 27.4, 2], [16.7, 32.0, 2], [17.3, 26.8, 4], [21.2, 26.8, 2], [24.5, 27.8, 2], [26.1, 36.9, 2], [33.1, 45.2, 2], [306.2, 435.9, 4], [423.3, 601.9, 2]], "BEB_cross_section_Å²": {"10 eV": 0.259, "12 eV": 0.915, "15 eV": 1.98, "20 eV": 4.51, "30 eV": 8.31, "50 eV": 11.4, "70 eV": 11.9, "100 eV": 11.5, "200 eV": 8.99, "500 eV": 5.2, "1000 eV": 3.13}, "its_peak": {"eV": 71, "Å²": 11.9}, "BEB_rate_coefficient_for_Maxwellian_electrons_m³_per_s": {"kT = 2 eV": {"value": 4.4e-16, "with_the_methods'_highest_and_lowest_ionisation_energies": [4.3e-16, 5e-16]}, "kT = 3 eV": {"value": 3e-15, "with_the_methods'_highest_and_lowest_ionisation_energies": [2.9e-15, 3.2e-15]}, "kT = 5 eV": {"value": 1.7e-14, "with_the_methods'_highest_and_lowest_ionisation_energies": [1.7e-14, 1.8e-14]}, "kT = 10 eV": {"value": 8.5e-14, "with_the_methods'_highest_and_lowest_ionisation_energies": [8.5e-14, 8.7e-14]}}, "on_G₀W₀'s_levels": {"G₀W₀_levels_[binding_eV,kinetic_eV,electrons,make-up]": [[9.0, 40.3, 2, "61% N 2p, 25% H 1s"], [9.8, 20.5, 2, "65% P 3p"], [13.0, 27.6, 2, "39% H 1s, 24% P 3p"], [13.4, 33.7, 2, "51% C 2p, 33% H 1s"], [13.5, 25.1, 2, "39% H 1s, 26% P 3p"], [14.2, 28.0, 2, "59% C 2p, 38% H 1s"], [15.6, 32.6, 2, "45% C 2p, 25% N 2p"], [16.0, 27.1, 4, "41% C 2p, 25% H 1s"], [19.2, 29.9, 2, "35% H 1s"], [21.8, 26.2, 2, "26% P 3s, 24% H 1s"], [23.3, 38.0, 2, "47% C 2s, 31% H 1s"], [28.3, 45.6, 2, "45% N 2s, 21% C 2s"], [280.2, 435.5, 4, "99% C 1s", "DFT's"], [392.2, 601.4, 2, "100% N 1s", "DFT's"]], "BEB_cross_section_Å²": {"10 eV": 0.181, "12 eV": 0.845, "15 eV": 2.13, "20 eV": 5.02, "30 eV": 9.2, "50 eV": 12.4, "70 eV": 12.9, "100 eV": 12.4, "200 eV": 9.63, "500 eV": 5.54, "1000 eV": 3.33}, "its_peak": {"eV": 70, "Å²": 12.9}, "BEB_rate_coefficient_for_Maxwellian_electrons_m³_per_s": {"kT = 2 eV": 4.2e-16, "kT = 3 eV": 3.1e-15, "kT = 5 eV": 1.9e-14, "kT = 10 eV": 9.4e-14}, "agreement": "Its first level, at 9.02 eV, is 3% above ωB97M-V's vertical ionisation energy. Its peak is 8% above that on Hartree–Fock's levels, and its rate at kT = 3 eV is 3% above theirs."}, "in_ωB97M-V": {"dipole_moment_D": 1.32, "mean_polarisability_Å³": 9.39}, "atoms_in_ωB97X-D3(BJ)_Å": "P 0.000 0.000 0.000; H -0.247 -0.433 1.326; H -0.374 1.350 0.301; C 2.381 0.216 -1.195; N 1.698 0.064 0.080; C 2.321 0.813 1.155; H 1.882 -0.388 -1.955; H 2.403 1.260 -1.542; H 3.415 -0.131 -1.103; H 2.216 1.901 1.019; H 1.864 0.543 2.109; H 3.388 0.576 1.205", "run_times": ["ωB97X-D3(BJ) relaxations of a neutral species, with its vibrations, and its single points in four functionals and with spin–orbit coupling, and its ions at that structure, its Hartree–Fock orbitals and its dipole in small fields, in PySCF (12 atoms): 571 s on 4 vCPUs (AMD EPYC).", "ωB97X-D3(BJ) single points of a neutral and its cation, with the neutral's Hartree–Fock orbitals and G0W0 levels, in PySCF (12 atoms): 43 s on 4 vCPUs (AMD EPYC)."]}